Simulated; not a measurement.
{"formula": "ZnScTe", "space_group": "R-3m", "property": "electric field gradients and quadrupole couplings", "method": {"name": "r²SCAN+rVV10", "program": "dft", "known_error": "In our tests on 74 crystals, 83 quadrupole couplings of various elements lay typically 10% from the measured ones, and within 25% four times in five, though small ones can be far off."}, "notes": ["The gradients are for atoms at rest. Vzz is the tensor's principal value of largest size. A coupling is the size of eQVzz/h, for the isotope's tabulated quadrupole moment Q (Stone, IAEA, INDC(NDS)-0833, 2021).", "Spin–orbit coupling is left out, which can move the gradients at and beside Te. In our tests it moved some heavy elements' by next to nothing, and Bi's in Bi₂Se₃ by over half."], "caution": "Some of these results are doubtful; see the notes after them.", "structure": {"cell": {"a": 4.335, "c": 28.237}, "sites": [["Zn", "6c", 0, 0, 0.1721], ["Sc", "6c", 0, 0, 0.4425], ["Te", "6c", 0, 0, 0.2736]], "relaxed_in": "r²SCAN+rVV10", "starting_structure": "a calculated one from the Alexandria database"}, "values": {"sites": {"Zn": {"Vzz_1e21_V_per_m2": 8.86, "asymmetry": 0.0, "isotope": "67Zn", "quadrupole_coupling_size_MHz": 26.1, "highest_NQR_line_MHz": 7.84}, "Sc": {"Vzz_1e21_V_per_m2": -1.71, "asymmetry": 0.0, "Vzz_axis": "along c", "isotope": "45Sc", "quadrupole_coupling_size_MHz": 9.08, "highest_NQR_line_MHz": 1.94}, "Te": {"Vzz_1e21_V_per_m2": 20.9, "asymmetry": 0.0}}}, "ground_state": {"method": "r²SCAN+rVV10", "program": "dft", "energy_above_hull_meV_per_atom": 116, "magnetic_order": "none"}, "notes_on_the_results": {"notes": ["At Zn and Te, a coarser mesh of k-points may change the gradient by up to a quarter, or by 0.04 × 10²¹ V/m² where it is small."]}, "run_times": {"this_property": ["r²SCAN+rVV10 single point with electric field gradients, 2 runs (6 atoms): 5 s (1,350 k-points) and 10 s (2,700 k-points) on 16 vCPUs (AMD EPYC)."]}}